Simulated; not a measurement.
{"formula": "Zr3Ni2Pd2Sb4", "space_group": "Pm", "property": "Seebeck coefficient against doping and temperature", "of": {"carriers": "holes"}, "method": {"name": "Boltzmann equation at a constant relaxation time, on r²SCAN's bands with spin–orbit coupling", "program": "The DFT code and BoltzTraP2 26.3.1", "known_error": "In our tests on six undoped semimetals at 300 K, it had the wrong sign in four, and missed the measured coefficients by 9 to 177 μV/K. In later tests with the DFT code on ScAs and WSi₂, whose bands overlap by over 1 eV, it had the right signs, and missed their small coefficients by up to 7 μV/K. Our only test on a doped crystal whose bands overlap by over 0.1 eV in r²SCAN was Cu₃SbSe₄, which is really a semiconductor, and there it missed measured coefficients by up to 340 μV/K."}, "notes": ["BoltzTraP2 interpolated the bands from 690 k-points that symmetry leaves distinct, and misses further points near the edges by about 1 meV.", "Each mass is that of one parabolic band with as many holes and the same conductivity or Seebeck coefficient. Those are of the holes alone, and count the undoped crystal's own among them.", "The values without an axis are for grains of all orientations side by side. In so low a symmetry the axes are the conductivity's principal ones, which are found anew at each doping and temperature.", "While one sign of carrier conducts, the coefficient depends on how the relaxation time changes with energy, and not on its length. The second set of values has scattering in proportion to the density of states, which in doped crystals missed measurements by more, nearly always falling short, and sometimes had the wrong sign. Among undoped semimetals it had the measured sign in CoSi, NbP, NbAs, TaAs and ScAs, but on r²SCAN's bands not in Fe₂VAl.", "Doping only moves the Fermi level in the static crystal's bands, which is crude at 10²¹ per cm³. Phonon drag and polarons are left out, and whether the crystal can be so doped or so heated isn't calculated."], "caution": "Some of these results are doubtful; see the notes after them.", "values": {"net_doping_per_cm3": [1e+18, 1e+19, 1e+20, 1e+21], "seebeck_coefficient_microvolt_per_K": {"300 K": [-23, -23, -22, 1], "600 K": [-30, -30, -29, -11], "900 K": [-34, -34, -33, -21]}, "seebeck_coefficient_with_scattering_by_density_of_states_microvolt_per_K": {"300 K": [21, 21, 23, 17], "600 K": [28, 28, 28, 20], "900 K": [25, 25, 25, 16]}, "seebeck_coefficient_by_axis_microvolt_per_K": {"best conducting": {"300 K": [7, 7, 8, 16], "600 K": [13, 13, 14, 19], "900 K": [13, 13, 14, 16]}, "second": {"300 K": [-41, -41, -41, -28], "600 K": [-63, -63, -63, -64], "900 K": [-77, -77, -78, -86]}, "third": {"300 K": [-86, -87, -88, -27], "600 K": [-108, -108, -108, -68], "900 K": [-106, -106, -105, -80]}}, "conductivity_over_relaxation_time_1e18_per_ohm_m_s": {"300 K": [32, 32, 32, 29], "600 K": [34, 34, 34, 31], "900 K": [35, 35, 35, 32]}, "conductivity_over_relaxation_time_by_axis_1e18_per_ohm_m_s": {"best conducting": {"300 K": [50, 50, 50, 58], "600 K": [53, 53, 53, 59], "900 K": [56, 56, 56, 60]}, "second": {"300 K": [35, 34, 33, 23], "600 K": [34, 34, 33, 24], "900 K": [33, 33, 32, 24]}, "third": {"300 K": [13, 13, 12, 6.0], "600 K": [15, 15, 14, 9.1], "900 K": [17, 17, 16, 12]}}, "undoped_seebeck_coefficient_microvolt_per_K": {"300 K": -23, "600 K": -30, "900 K": -34}, "undoped_seebeck_coefficient_with_scattering_by_density_of_states_microvolt_per_K": {"300 K": 21, "600 K": 28, "900 K": 25}, "undoped_seebeck_coefficient_by_axis_microvolt_per_K": {"best conducting": {"300 K": 7, "600 K": 13, "900 K": 13}, "second": {"300 K": -41, "600 K": -63, "900 K": -77}, "third": {"300 K": -86, "600 K": -108, "900 K": -106}}, "undoped_conductivity_over_relaxation_time_1e18_per_ohm_m_s": {"300 K": 32, "600 K": 34, "900 K": 35}, "undoped_conductivity_over_relaxation_time_by_axis_1e18_per_ohm_m_s": {"best conducting": {"300 K": 50, "600 K": 53, "900 K": 56}, "second": {"300 K": 35, "600 K": 34, "900 K": 33}, "third": {"300 K": 13, "600 K": 15, "900 K": 17}}, "undoped_carriers_of_each_sign_per_cm3": {"300 K": 6.3e+20, "600 K": 7.6e+20, "900 K": 9.7e+20}, "fermi_level_below_the_valence_band_top_eV": {"300 K": [0.23, 0.23, 0.24, 0.32], "600 K": [0.24, 0.24, 0.25, 0.32], "900 K": [0.26, 0.26, 0.27, 0.34]}, "conductivity_mass_in_electron_masses": {"300 K": [0.92, 0.92, 0.94, 1.2], "600 K": [1.1, 1.1, 1.1, 1.4], "900 K": [1.3, 1.3, 1.4, 1.6]}, "seebeck_mass_in_electron_masses": {"300 K": [0.79, 0.79, 0.79, 0.7], "600 K": [0.77, 0.77, 0.76, 0.6], "900 K": [0.71, 0.71, 0.7, 0.57]}, "highest_power_factor_over_relaxation_time_1e10_W_per_m_K2_s": {"300 K": 0.0045}, "doping_at_that_power_factor_per_cm3": {"300 K": 1e+21}, "seebeck_coefficient_at_that_power_factor_microvolt_per_K": {"300 K": 1}, "overlap_of_these_bands_eV": 0.36}, "structure": {"cell": {"a": 6.915, "b": 4.145, "c": 7.688, "beta": 90.27}, "sites": [["Zr", "1a", 0, 0, 0], ["Zr", "1a", 0.477, 0, 0.9081], ["Zr", "1b", 0.5398, 0.5, 0.4968], ["Ni", "1a", 0.4023, 0, 0.2594], ["Ni", "1b", 0.623, 0.5, 0.1438], ["Pd", "1a", 0.8624, 0, 0.6337], ["Pd", "1b", 0.1738, 0.5, 0.7726], ["Sb", "1a", 0.2512, 0, 0.5667], ["Sb", "1a", 0.7736, 0, 0.3017], ["Sb", "1b", 0.2551, 0.5, 0.128], ["Sb", "1b", 0.7614, 0.5, 0.8313]], "relaxed_in": "r²SCAN", "starting_structure": "a calculated one from the Open Quantum Materials Database"}, "ground_state": {"method": "r²SCAN", "program": "dft", "energy_above_hull_meV_per_atom": 108, "magnetic_order": "none"}, "notes_on_the_results": {"notes": ["The undoped crystal's own electrons and holes change the coefficient by 10 μV/K or more up to 10²¹ per cm³ at 300 K, up to 10²¹ at 600 K and up to 10²¹ at 900 K, and the second set's often at heavier doping and lower temperature too. Those values, of which some even have their sign reversed, hang on the overlap, and on giving electrons and holes the same relaxation time. HSE06 gives these bands no gap.", "The bands have an overlap of 0.36 eV, against an overlap of 0.36 eV without spin–orbit coupling. A narrow gap or an overlap can change much with the method, and these results with it.", "Within 0.3 eV of their top, the valence bands have maxima at Γ (one valley), at a point near k = (0.37, 0, 0.06) (2 valleys, in one spin–orbit branch, 0.02 eV lower) and at a point near k = (0.38, 0, 0.06) (2 valleys, in one spin–orbit branch, 0.04 eV lower). Here k is in the reciprocal axes of the conventional cell. Valleys with a barrier of under 15 meV between them count as one. Where the coupling parts the spins, a valley that is named for a point may lie beside it.", "If the real crystal has a gap, even HSE06 may leave it too narrow or closed, since the structure was relaxed without one, which can move the bonds that set it.", "The undoped values hang on the overlap, and the coefficient above all on the assumption that electrons and holes have the same relaxation time. At 300, 600 and 900 K the two sets disagree even in its sign, so the bands alone don't settle it.", "The highest power factor is sought among the dopings of 10¹⁷ to 10²¹ per cm³ that give the coefficient the carriers' own sign, and leave the Fermi level within 0.5 eV of the overlap. At 300 K it is still rising at one of those limits. At 600 and 900 K there is no such doping. At 300 K its coefficient is under 100 μV/K in size, so the carriers' own conduction of heat would leave a poor thermoelectric."]}, "run_times": {"this_property": ["r²SCAN+SOC single point with band energies, 6 runs (11 atoms, 224 k-points): from 70 s (bands at 127 k-points) to 3.3 min (bands at 139 k-points) on 16 vCPUs, summing to 13 min.", "BoltzTraP2, band interpolation and Boltzmann transport (11 atoms, 24 bands, 690 irreducible k-points): 45 s on 4 vCPUs (Intel Xeon).", "BoltzTraP2, band interpolation and search for valleys (11 atoms, 24 bands, 690 irreducible k-points): 26 s on 4 vCPUs (Intel Xeon).", "Together these used 3.6 vCPU-hours."]}}